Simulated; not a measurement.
{"material": "amorphous HfO₂", "defect": "interstitial Fe", "method": "These results are calculated by density functional theory, in the hybrid HSE06 unless a key names another functional. The film is modelled by 6 periodic cells, with no surface, which were chosen from 12 for a low energy and a wide gap. First the learned potential PET-MAD-S 1.6 quenched them from the melt at about 70 K/ps, with springs to keep hot anions from pairing. r²SCAN then aged each by keeping whichever of over 100 local disturbances lowered it, and r²SCAN+rVV10 relaxed it to zero stress. Plain r²SCAN then relaxed its atoms once more. Each site is a random hollow of a cell. The film only relaxes about the defect, and isn't melted or annealed with it, so an impurity that was there during growth may be bonded otherwise. The search can move the defect by a bond or more, and to another place at each charge. Our plane-wave PAW DFT code relaxed each charge at fixed volume and spin, first in r²SCAN (500 eV) from distorted starts and from the neighbouring charges' structures, and then in HSE06 (450 eV) from the best of those, at Γ. Spin–orbit coupling and zero-point motion are left out. Charged cells have Kumagai and Oba's correction, and vertical levels that of Gake et al., both in our own code, with the film's dielectric constants from perturbation theory in r²SCAN, at Γ in one to three of its cells.", "known_error": "In our tests, mostly on vacancies, H and main-group guests in oxides and nitrides, a site's thermodynamic level in HSE06 moved by 0.05 eV in VASP at the same structures (root mean square), by 0.2 in a cell four times as large, and by 0.2 with 60% more starts, which moved a mean of six sites by 0.1. Most hardly moved, and a few by 1 eV or more. Those starts moved HSE06's vertical levels by 0.4 eV, and formation energies in both HSE06 and r²SCAN by 0.2, apart from two sites in Si₃N₄. Where we compared them, HSE06's gaps of such cells lay from about 1.5 eV under measured ones (SiO₂ and AlN) to about 1 over (Nb₂O₅), so whether a level near an edge is in a real film's gap isn't settled.", "check_against_measurements": "In HSE06, eleven vertical levels in amorphous oxides were 0.9 eV from measured absorption, photoemission and detrapping energies (root mean square), which misses our bar of 0.6, though an absorption also has the attraction that these leave out. The error in a change was 1.2 eV, against 2.1 for predicting none. HSE06's thermodynamic levels in two silicate glasses failed against redox potentials in melts: under 80% of pairs were in order, and changes were worse than predicting none. A melt compensates each charge and these cells don't, and the errors follow the defect's charge, by about 1 eV for each unit.", "definitions": "A level is the Fermi level at which two relaxed charges are equal in energy, whatever barrier lies between them. A vertical level keeps the atoms of its first charge, and has no attraction between electron and hole. Each method's edges are its own highest filled and lowest empty levels of the same cell with nothing added. They can be tail states, and they and the film's own traps can lie on the miscoordinated atoms that a fast quench leaves. U is the level at which a charge gains an electron less that at which it loses one. It is given only at sites where every carrier is on or beside the defect, and the spin on the Fe changes in both steps with no bond between anions made or broken, so its mean needn't be the difference of the mean levels. A carrier counts as spread if under about half of it lies in a sphere of 15 atoms' volume. So small a cell can't hold a shallow, hydrogen-like state. A state with no unpaired electron is spin-restricted. Each method has its own state of each charge, which is the lowest that it found, except that one with a spread carrier has to be 0.7 eV lower to count, and one with a carrier trapped elsewhere 0.5 eV. Charges that weren't tried can be lower, as the film itself can trap further carriers. A bond is any contact within 0.45 Å of the covalent radii's sum that no third atom bridges at over 80°. Formation energies have the Fermi level at the method's own valence edge, and exchange atoms with bcc Fe. They leave out what the glass itself gained, where undoing the defect shows a gain. If the Fe held all the change, its formal valence would be the charge. An atom's spin or share is that in its Voronoi cell.", "charges_tried": ["+4", "+3", "+2", "+1", "0"], "site": "3 of 6", "place_angstrom": [9.7, 6.13, 5.83], "the_host_cells_atoms_by_number_of_bonds_in_r2scan": {"Hf": {"5": 1, "6": 13, "7": 21, "8": 1}, "O": {"2": 1, "3": 49, "4": 21, "5": 1}}, "structure_before_relaxing_made_from_the_r2scan_host": {"lattice_angstrom": [[10.938, -0.028, -0.03], [-0.025, 11.198, -0.152], [-0.032, -0.155, 10.97]], "positions_angstrom": {"Hf1": [6.68, 6.66, 3.52], "Hf2": [5.98, 1.16, 1.39], "Hf3": [10.53, 9.28, 6.73], "Hf4": [8.79, 0.35, 9.76], "Hf5": [5.12, 8.15, 1.07], "Hf6": [5.06, 5.29, 9.14], "Hf7": [2.03, 9.23, 1.51], "Hf8": [10.78, 1.2, 7.3], "Hf9": [0.88, 11.02, 4.26], "Hf10": [2.1, 4.07, 8.31], "Hf11": [7.64, 8.37, 9.2], "Hf12": [6.44, 10.15, 6.79], "Hf13": [2.28, 2.23, 1.56], "Hf14": [10.41, 8.07, 0.11], "Hf15": [1.04, 5.84, 5.53], "Hf16": [5.57, 2.1, 8.78], "Hf17": [10.15, 6.3, 8.27], "Hf18": [4.31, 5.18, 5.21], "Hf19": [4.87, 4.41, 1.29], "Hf20": [6.79, 6.37, 6.71], "Hf21": [10.22, 4.42, 2.96], "Hf22": [9.7, 7.99, 3.35], "Hf23": [2.2, 5.89, 10.92], "Hf24": [1.15, -0.02, 10.28], "Hf25": [4.48, 10.11, 9.85], "Hf26": [7.17, 3.62, 3.73], "Hf27": [3.73, 8.35, 4.34], "Hf28": [1.99, 2.65, 5.27], "Hf29": [8.8, 1.16, 4.87], "Hf30": [8.14, 5.59, 0.51], "Hf31": [3.17, 10.43, 6.83], "Hf32": [6.45, 10.24, 3.34], "Hf33": [9.12, 10.87, 1.59], "Hf34": [5.0, 1.33, 5.14], "Hf35": [8.44, 3.49, 8.12], "Hf36": [10.64, 3.07, 10.77], "O37": [4.13, 3.11, 4.81], "O38": [10.12, 0.3, 3.44], "O39": [2.72, 10.81, 8.86], "O40": [5.93, 8.7, 10.24], "O41": [3.45, 8.84, 10.97], "O42": [2.77, 8.72, 6.07], "O43": [6.44, 3.84, 8.11], "O44": [6.55, 6.6, 8.76], "O45": [6.88, 2.2, 5.1], "O46": [9.47, 10.98, 6.2], "O47": [2.85, 4.48, 1.15], "O48": [9.28, 4.02, 1.08], "O49": [10.67, 6.25, 3.95], "O50": [9.57, 6.83, 1.56], "O51": [7.49, 10.39, 8.51], "O52": [5.23, 0.78, 10.31], "O53": [7.72, 0.53, 11.42], "O54": [2.3, 9.81, 3.5], "O55": [0.19, 7.32, 6.65], "O56": [2.79, 6.46, 4.64], "O57": [10.61, 10.83, 8.56], "O58": [3.47, 7.97, 2.3], "O59": [5.57, 10.28, 1.34], "O60": [8.95, 9.64, -0.3], "O61": [5.37, 0.91, 7.2], "O62": [8.14, 7.46, 4.57], "O63": [7.1, 8.33, 7.02], "O64": [10.7, 9.17, 4.68], "O65": [1.09, 4.36, 10.06], "O66": [9.1, 3.02, 3.86], "O67": [0.47, 6.8, 9.77], "O68": [8.19, 9.33, 2.62], "O69": [4.89, 10.07, 5.2], "O70": [5.29, 7.09, 5.11], "O71": [1.27, 7.32, 1.15], "O72": [0.41, 4.92, 7.39], "O73": [1.51, 1.97, 10.61], "O74": [8.54, 5.43, 7.22], "O75": [4.37, 6.29, 0.14], "O76": [7.69, 0.67, 2.88], "O77": [10.01, 2.09, 9.04], "O78": [4.01, 3.38, 8.98], "O79": [9.32, 4.5, 9.63], "O80": [0.77, 4.07, 4.46], "O81": [5.13, 5.16, 3.13], "O82": [9.46, 8.28, 8.15], "O83": [4.26, 2.41, 1.27], "O84": [7.54, 1.86, 9.11], "O85": [6.68, 6.8, 1.4], "O86": [0.9, 9.48, -0.3], "O87": [7.26, 10.9, 5.1], "O88": [6.61, 5.03, 5.09], "O89": [9.15, 2.34, 6.62], "O90": [2.61, 4.49, 6.27], "O91": [5.66, 8.41, 3.12], "O92": [1.95, 1.58, 3.46], "O93": [3.05, 0.81, 5.67], "O94": [2.23, 11.33, 0.97], "O95": [5.2, 0.71, 3.31], "O96": [0.23, 1.56, 5.35], "O97": [3.02, 5.78, 8.99], "O98": [1.09, 10.68, 6.47], "O99": [4.92, 5.58, 7.08], "O100": [10.31, 0.84, 0.31], "O101": [0.56, 3.38, 1.78], "O102": [10.72, 9.29, 1.93], "O103": [6.3, 4.62, -0.23], "O104": [8.11, 5.24, 2.87], "O105": [4.79, 9.66, 7.92], "O106": [6.48, 3.09, 1.97], "O107": [8.74, 6.89, 10.13], "O108": [1.59, 2.31, 7.4], "Fe109": [9.7, 6.13, 5.83]}}, "gap_in_hse06_ev": 5.76, "gap_in_r2scan_ev": 4.62, "levels": [{"charges": "+4/+3", "above_valence_edge_in_hse06_ev": 0.6, "below_conduction_edge_in_hse06_ev": 5.16, "above_valence_edge_in_r2scan_ev": -0.25, "notes_on_hse06": ["Here a carrier lies mainly on the film's atoms beyond the defect's first neighbours at charge +4, in a trap that the film has anyway or that the defect made."]}, {"charges": "+3/+2", "above_valence_edge_in_hse06_ev": 1.54, "below_conduction_edge_in_hse06_ev": 4.22, "above_valence_edge_in_r2scan_ev": 1.06}, {"charges": "+2/+1", "above_valence_edge_in_hse06_ev": 3.93, "below_conduction_edge_in_hse06_ev": 1.83, "above_valence_edge_in_r2scan_ev": 2.84}, {"charges": "+1/0", "above_valence_edge_in_hse06_ev": 4.92, "below_conduction_edge_in_hse06_ev": 0.84, "above_valence_edge_in_r2scan_ev": 3.75}], "vertical_levels": [{"from_charge": "+3", "to_charge": "+2", "above_valence_edge_in_hse06_ev": 2.66, "below_conduction_edge_in_hse06_ev": 3.1}, {"from_charge": "+2", "to_charge": "+3", "above_valence_edge_in_hse06_ev": 0.42, "below_conduction_edge_in_hse06_ev": 5.33}, {"from_charge": "+2", "to_charge": "+1", "above_valence_edge_in_hse06_ev": 4.91, "below_conduction_edge_in_hse06_ev": 0.84}, {"from_charge": "+1", "to_charge": "+2", "above_valence_edge_in_hse06_ev": 2.59, "below_conduction_edge_in_hse06_ev": 3.17}, {"from_charge": "0", "to_charge": "+1", "above_valence_edge_in_hse06_ev": 3.9, "below_conduction_edge_in_hse06_ev": 1.86}], "u_by_charge_in_hse06_ev": {"+2": 2.39, "+1": 0.99}, "states_in_hse06": [{"charge": "+4", "unpaired_electrons": 6, "carriers": "some trapped elsewhere in the film", "lowest_of_the_charges_tried_at_fermi_levels": "below 0.60 eV", "formation_energy_in_r2scan_ev": -4.0, "correction_included_in_hse06_ev": 2.06, "bonds_of_the_added_Fe": "O at 1.89, O at 2.00, O at 2.02, O at 2.03, O at 2.05 Å", "atoms_with_most_spin": [{"atom": "Fe109", "spin": 4.24}, {"atom": "O59", "spin": 0.72, "from_the_added_atom_angstrom": 8.1, "bonds": "Hf at 2.21, Hf at 2.26, Hf at 2.49, Hf at 2.50 Å"}, {"atom": "O40", "spin": 0.21, "from_the_added_atom_angstrom": 7.6, "bonds": "Hf at 2.06, Hf at 2.11, Hf at 2.11 Å"}, {"atom": "O89", "spin": 0.18, "from_the_added_atom_angstrom": 1.9, "bonds": "Fe at 1.89, Hf at 2.07, Hf at 2.23, Hf at 2.34 Å"}], "other_minima": [{"uncorrected_energy_over_this_in_hse06_ev": 0.5, "unpaired_electrons": 4, "carriers": "on or beside the defect"}], "unpaired_electrons_tried_in_either_method": [0, 2, 4, 6], "starts": {"HSE06": 2, "r²SCAN": 23}, "largest_force_ev_per_angstrom": 0.03, "relaxed_positions_of_atoms_that_moved_over_0.15_angstrom": {"Hf15": [1.18, 6.07, 5.56], "Hf21": [10.18, 4.67, 2.8], "Hf32": [6.58, 10.21, 3.42], "Hf35": [8.32, 3.4, 8.3], "O44": [6.69, 6.52, 8.74], "O46": [9.49, 11.11, 6.3], "O49": [10.72, 6.34, 4.06], "O50": [9.69, 6.63, 1.68], "O55": [0.35, 7.38, 6.85], "O59": [5.53, 10.25, 1.15], "O61": [5.24, 0.92, 7.11], "O66": [9.12, 3.3, 4.12], "O72": [0.26, 4.86, 7.24], "O74": [8.64, 5.22, 6.97], "O80": [0.55, 4.18, 4.69], "O82": [9.33, 8.15, 8.05], "O84": [7.45, 1.73, 9.05], "O87": [7.43, 10.74, 5.13], "O89": [9.22, 2.53, 6.66], "O95": [5.23, 0.55, 3.19], "O101": [0.56, 3.55, 1.78], "Fe109": [9.89, 4.09, 5.85]}}, {"charge": "+3", "unpaired_electrons": 5, "carriers": "on or beside the defect", "lowest_of_the_charges_tried_at_fermi_levels": "above 0.60 eV and below 1.54 eV", "formation_energy_in_r2scan_ev": -4.25, "correction_included_in_hse06_ev": 1.48, "bonds_of_the_added_Fe": "O at 1.89, O at 1.99, O at 2.00, O at 2.04, O at 2.06 Å", "atoms_with_most_spin": [{"atom": "Fe109", "spin": 4.24}, {"atom": "O89", "spin": 0.18, "from_the_added_atom_angstrom": 1.9, "bonds": "Fe at 1.89, Hf at 2.07, Hf at 2.21, Hf at 2.35 Å"}, {"atom": "O74", "spin": 0.14, "from_the_added_atom_angstrom": 2.0, "bonds": "Fe at 2.00, Hf at 2.18, Hf at 2.27, Hf at 2.33 Å"}, {"atom": "O80", "spin": 0.13, "from_the_added_atom_angstrom": 2.0, "bonds": "Fe at 1.99, Hf at 2.15, Hf at 2.17, Hf at 2.35 Å"}], "unpaired_electrons_tried_in_either_method": [1, 3, 5], "starts": {"HSE06": 2, "r²SCAN": 19}, "largest_force_ev_per_angstrom": 0.03, "relaxed_positions_of_atoms_that_moved_over_0.15_angstrom": {"Hf15": [1.19, 6.08, 5.55], "Hf21": [10.19, 4.67, 2.79], "Hf35": [8.33, 3.41, 8.29], "O40": [5.87, 8.59, 10.16], "O44": [6.79, 6.45, 8.68], "O46": [9.45, 11.09, 6.3], "O49": [10.73, 6.35, 4.05], "O50": [9.71, 6.65, 1.68], "O55": [0.35, 7.38, 6.83], "O66": [9.13, 3.32, 4.1], "O72": [0.28, 4.86, 7.25], "O74": [8.67, 5.2, 6.93], "O80": [0.57, 4.19, 4.7], "O82": [9.35, 8.15, 8.05], "O89": [9.23, 2.52, 6.66], "Fe109": [9.9, 4.08, 5.83]}}, {"charge": "+2", "unpaired_electrons": 4, "carriers": "on or beside the defect", "lowest_of_the_charges_tried_at_fermi_levels": "above 1.54 eV and below 3.93 eV", "formation_energy_in_r2scan_ev": -3.19, "correction_included_in_hse06_ev": 0.79, "bonds_of_the_added_Fe": "O at 2.04, O at 2.04, O at 2.04, O at 2.17, O at 2.25 Å", "atoms_with_most_spin": [{"atom": "Fe109", "spin": 3.68}], "other_minima": [{"uncorrected_energy_over_this_in_hse06_ev": 0.3, "unpaired_electrons": 4}], "unpaired_electrons_tried_in_either_method": [0, 2, 4], "starts": {"HSE06": 2, "r²SCAN": 17}, "largest_force_ev_per_angstrom": 0.011, "relaxed_positions_of_atoms_that_moved_over_0.15_angstrom": {"Hf15": [1.17, 6.03, 5.56], "Hf21": [10.19, 4.61, 2.83], "Hf35": [8.36, 3.41, 8.25], "O44": [6.74, 6.48, 8.7], "O50": [9.69, 6.68, 1.66], "O55": [0.3, 7.39, 6.78], "O66": [9.11, 3.19, 3.98], "O74": [8.65, 5.26, 7.01], "O80": [0.6, 4.16, 4.65], "Fe109": [9.85, 4.18, 5.76]}}, {"charge": "+1", "unpaired_electrons": 3, "carriers": "on or beside the defect", "lowest_of_the_charges_tried_at_fermi_levels": "above 3.93 eV and below 4.92 eV", "formation_energy_in_r2scan_ev": -0.35, "correction_included_in_hse06_ev": 0.29, "bonds_of_the_added_Fe": "O at 1.94, O at 2.06, O at 2.09, O at 2.42 Å", "atoms_with_most_spin": [{"atom": "Fe109", "spin": 3.0}], "unpaired_electrons_tried_in_either_method": [1, 3, 5], "starts": {"HSE06": 2, "r²SCAN": 16}, "largest_force_ev_per_angstrom": 0.027, "relaxed_positions_of_atoms_that_moved_over_0.15_angstrom": {"O55": [0.04, 7.27, 6.58], "Fe109": [9.27, 5.94, 5.42]}}, {"charge": "0", "unpaired_electrons": 2, "carriers": "on or beside the defect", "lowest_of_the_charges_tried_at_fermi_levels": "above 4.92 eV", "formation_energy_in_r2scan_ev": 3.4, "bonds_of_the_added_Fe": "O at 1.93, O at 2.02, O at 2.16, Hf at 2.69 Å", "atoms_with_most_spin": [{"atom": "Fe109", "spin": 2.42}, {"atom": "Hf15", "spin": -0.12, "from_the_added_atom_angstrom": 2.7, "bonds": "O at 2.05, O at 2.13, O at 2.14, O at 2.14, O at 2.17, O at 2.18, Fe at 2.69 Å"}], "other_minima": [{"uncorrected_energy_over_this_in_hse06_ev": 0.07, "unpaired_electrons": 4}], "unpaired_electrons_tried_in_either_method": [0, 2, 4], "starts": {"HSE06": 2, "r²SCAN": 15}, "largest_force_ev_per_angstrom": 0.015, "relaxed_positions_of_atoms_that_moved_over_0.15_angstrom": {"O55": [0.53, 7.42, 6.87], "Fe109": [9.26, 5.97, 5.52]}}]}